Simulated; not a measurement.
{"formula": "Ca3Ru2O7", "space_group": "P2/c", "property": "surface energy and work function", "of": {"face": "(0 1 0)", "termination": "2 O, with 2 O at 0.84 Å and 2 Ca at 0.95 Å beneath it as cut"}, "method": {"name": "r²SCAN on a slab", "program": "dft", "known_error": "In our r²SCAN tests on four faces of Fe and Ni, work functions were 0.25 to 1.0 eV too low, and Fe's mean surface energy matched measurement; other magnets' are untested."}, "notes": ["The slab was started in the crystal's magnetic order, and no other was tried at the face.", "The surface stress is rough: in our test on one face of a metal, it went from 0.8 to 1.9 N/m with the mesh and the thickness.", "The moments are sizes, for each element's outermost atoms, however deep those lie. Each is within a sphere whose radius is about 0.4 of its atom's shortest bond, so a change in that bond at the face changes the value by that alone.", "The cut breaks 15.0 Ca–O (2.40 to 2.91 Å) and 7.5 Ru–O (1.97 Å) bonds per nm², besides 7.5 Ca–O (3.12 Å) contacts, for the two new faces together.", "The slab is bare and stoichiometric. A learned potential (PET-OMat) chose its cut and starting positions, from which r²SCAN relaxed it. A reconstruction may have been missed, and no other thickness was tried.", "The remaining notes are on the crystal's structure and ground state.", "Without a U, r²SCAN can turn an insulating oxide or halide with moments into a metal.", "r²SCAN can give a metal moments that are too large, or that the real one lacks, and can choose the wrong order."], "caution": "The crystal's structure or ground state is in some doubt; see the notes after the results.", "values": {"surface_energy_J_per_m2": 1.2, "work_function_eV": 4.21, "tensile_surface_stress_averaged_over_directions_N_per_m": -0.5, "outer_atoms_move_out_from_slab_middle_A": {"O": -0.1}, "moment_within_spheres_of_topmost_atoms_μB": {"Ru": 1.08}, "their_moment_within_spheres_in_the_crystal_μB": {"Ru": 1.12}}, "structure": {"cell": {"a": 10.275, "b": 5.452, "c": 5.358, "beta": 103.96}, "sites": [["Ca", "2e", 0, 0.2413, 0.25], ["Ca", "4g", 0.3766, 0.2716, 0.4616], ["Ru", "4g", 0.1964, 0.2477, 0.848], ["O", "2e", 0, 0.8137, 0.25], ["O", "4g", 0.1734, 0.446, 0.5294], ["O", "4g", 0.2172, 0.0574, 0.1667], ["O", "4g", 0.3957, 0.2914, 0.9315]], "relaxed_in": "r²SCAN", "starting_structure": "a guess, made by putting other elements into another crystal's structure, and relaxing or resizing it with learned potentials", "slab": {"atoms": 96, "thickness_A": 10.9, "surface_cell": {"a": 5.36, "b": 19.95, "gamma": 91.2}}}, "ground_state": {"method": "r²SCAN", "program": "dft", "energy_above_hull_meV_per_atom": 30, "magnetic_order": "ferromagnetic", "kind_of_order_is_decided_in_this_method": false}, "notes_on_the_results": {"notes": ["Another cut of this face gives 1.14 J/m².", "The remaining notes are on the crystal's structure and ground state.", "The crystal's relaxation began in space group Ccce with 24 atoms in the primitive cell, and didn't keep that symmetry.", "Another structure of this formula, one from the Materials Project in space group Cmc2_1, lies 23 meV per atom below the crystal.", "The magnetic order is undecided, since an order that lay near or below parallel spins in rougher runs has no final run on this structure.", "The ground state leaves out spin–orbit coupling, which is strong on Ru, and can change or remove the moments, and with them the order and any gap."]}, "run_times": {"this_property": ["The learned potential PET-OMat, first guess at the structure, which DFT may not use (48 atoms): 14 s on 4 vCPUs (AMD EPYC).", "The learned potential PET-OMat, screening and relaxations of candidate slabs, 4 runs: from 2.6 min (at most 96 atoms, 1 face) to 6.6 min (at most 161 atoms, 5 faces) on 16 vCPUs, summing to 18 min.", "r²SCAN relaxation in a fixed cell, 4 runs (96 atoms, spin-polarised, cell with vacuum, 6 steps): from 2.6 min (28 k-points) to 6.4 min (14 k-points) on 16 vCPUs, summing to 19 min.", "r²SCAN single point, 7 runs (spin-polarised): from 2.0 min (48 atoms, 325 k-points) to 7.3 min (96 atoms, 25 k-points, cell with vacuum) on 16 vCPUs, summing to 32 min.", "Together these used 18 vCPU-hours.", "These runs were for 4 cuts of its faces together."]}}